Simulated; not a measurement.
{"formula": "TiBr2", "space_group": "P-3m1", "property": "one free layer's structure and bands, and the energy to peel it off the crystal", "method": {"name": "r²SCAN+U+rVV10 (U = 1.4 eV on Ti), with HSE06 for the gap that is marked so", "program": "dft", "known_error": "Layers with moments or a Hubbard U are all but untested against measurement, and in our tests of r²SCAN+rVV10 on others its exfoliation energies lay within the wide scatter of measurements for three crystals and 35% under the one measurement for a fourth, the gaps of 11 monolayers were on average a fifth narrower than tunnelling spectra give on a substrate (which itself narrows them), and the ionisation energies of three dichalcogenides were within 0.15 eV of the usual values on a substrate, so that with the narrow gaps their affinities came out 0.4 to 0.6 eV too large, while wide-gap BN's ionisation energy was 1.5 eV too small. Those tests were all without HSE06."}, "notes": ["Those differ slightly, which adds to the error of any difference between the runs, and can by itself fail a check.", "The gap is called direct or indirect in the zone of the layer's magnetic cell.", "X lies along the layer's a, and Y along its b.", "The layer's gap and levels depend on the Hubbard U, and on the program: in our tests on three such layers, two programs' gaps differed by 0.03 to 0.5 eV.", "The layer's values leave out spin–orbit coupling.", "The free layer keeps the order of spins that it has within the crystal, and no other was tried.", "The crystal's spins or orbitals distort it. The bulk structure given here averages that out, but the layer keeps it, and its strain and contacts are counted from the distorted crystal.", "The shortest contact between the crystal's layers is Br–Br.", "The layer was relaxed with about 14 Å of vacuum between its images, keeping its symmetry, and wasn't tested for distortions or unstable vibrations. Its cell is converged to about 0.3% by its stress, with any steps made between relaxations in fixed cells.", "The space group and the ground state are the bulk crystal's, as are the sizes of the errors in the later notes, though their warnings about the method hold for the layer too.", "The remaining notes are on the crystal's structure and ground state.", "In our tests on five chlorides and bromides, the gap in r²SCAN with a U was up to 1.5 eV too narrow.", "r²SCAN+U+rVV10 can choose the wrong magnetic order, or give one to a crystal that really has none."], "caution": "Some of these results are doubtful; see the notes after them.", "values": {"exfoliation_energy_meV_per_Å2": 12.8, "exfoliation_energy_meV_per_atom": 56, "layer_band_gap_eV": 2.16, "layer_gap_is_direct": false, "layer_least_direct_gap_eV": 2.3, "layer_valence_top_at": "X", "layer_conduction_bottom_at": "Γ", "layer_band_gap_hse06_eV": 2.66, "layer_ionisation_energy_eV": 5.31, "layer_electron_affinity_eV": 3.15, "layer_magnetic_order": "antiferromagnetic", "layer_thickness_between_outermost_nuclei_Å": 3.04, "layer_strain_when_freed_percent": 0.0, "layer_spacing_in_the_crystal_Å": 6.21, "shortest_contact_between_layers_Å": 3.89}, "structure": {"free_layer": {"layer_group_in_its_standard_setting": "p-3m1", "cell": {"a": 3.902, "b": 6.73, "gamma": 90.0}, "columns": ["element", "x", "y", "height_Å", "moment_within_its_sphere_μB"], "atoms": [["Ti", 0.0, 0.0, 0.0, -1.62], ["Ti", 0.5, 0.5, 0.0, 1.62], ["Br", 0.0, 0.6651, -1.521, 0.0], ["Br", 0.5, 0.1651, -1.521, 0.0], ["Br", 0.0, 0.3349, 1.521, 0.0], ["Br", 0.5, 0.8349, 1.521, 0.0]], "relaxed_in": "r²SCAN+U+rVV10 (U = 1.4 eV on Ti)"}, "bulk_crystal": {"cell": {"a": 3.894, "c": 6.214}, "sites": [["Ti", "1a", 0, 0, 0], ["Br", "2d", "1/3", "2/3", 0.2443]], "relaxed_in": "r²SCAN+U+rVV10 (U = 1.4 eV on Ti)", "starting_structure": "a calculated one from the Materials Project"}}, "ground_state": {"method": "r²SCAN+U+rVV10", "program": "dft", "energy_above_hull_meV_per_atom": 0, "magnetic_order": "antiferromagnetic"}, "notes_on_the_results": {"notes": ["Where the edges lie is less sure than the gap, since other valleys may come close.", "In HSE06, by the DFT code, at the same positions and without spin–orbit coupling, the layer's gap is 2.66 eV. The crystal's gap in HSE06 is 2.60 eV.", "The cell given is the layer's magnetic one, with 2 times the area of its chemical cell.", "Its electrons with a Hubbard U keep the orbitals that they fill in the crystal.", "The remaining notes are on the crystal's structure and ground state.", "In its magnetic order, a distortion strains the crystal by up to 0.4%, which is averaged out in the structure that is given."]}, "run_times": {"this_property": ["r²SCAN+U+rVV10 single point, 6 runs (6 atoms, spin-polarised): from 11 s (120 k-points) to 25 s (24 k-points, cell with vacuum) on 4 vCPUs (AMD EPYC), summing to 99 s.", "r²SCAN+U+rVV10 single point (6 atoms, 120 k-points, spin-polarised): 7 s on 16 vCPUs (AMD EPYC).", "r²SCAN+U+rVV10 relaxation in a fixed cell (6 atoms, 24 k-points, spin-polarised, cell with vacuum, 3 steps): 13 s on 16 vCPUs (AMD EPYC).", "r²SCAN+U+rVV10 single point with band energies, 2 runs (6 atoms, 24 k-points, spin-polarised, cell with vacuum): 16 s (bands at 51 k-points) and 18 s (bands at 57 k-points) on 16 vCPUs (AMD EPYC).", "HSE06 single point with band energies, 2 runs (6 atoms, spin-polarised): 22 s (48 k-points, bands at 5 k-points) and 35 s (18 k-points, bands at 6 k-points) on 16 vCPUs (AMD EPYC).", "PBEsol+U single point, 2 runs (6 atoms, 16 k-points, spin-polarised): 5 to 6 s each on 4 vCPUs (AMD EPYC).", "PBEsol+U search for the lowest filling of the orbitals (6 atoms, 16 k-points, spin-polarised, light settings): 10 s on 4 vCPUs (AMD EPYC).", "HSE06 single point with band energies (6 atoms, 48 k-points, bands at 5 k-points, spin-polarised): 2.6 min on 16 vCPUs (AMD EPYC).", "Together these used 79 vCPU-minutes."]}}